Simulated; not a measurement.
{"series": "SH on the dangling bonds in a stack of Al₂O₃ on Ge(001)", "what_changes": "the site", "about": "These values are gathered from the members' own records, and the series may have further members that aren't given here. A pair of members is compared in the methods that have both. The methods disagree on it if two put it in opposite orders, each by more than any stated margin, and it's otherwise too close to tell if one is within that margin. Signs are counted likewise. A percentage is null where the mean size is within the margin. Agreement between methods doesn't show that they're right.", "quantities": [{"quantity": "the binding energy against the free atoms or radicals, in eV, with the Fermi level at mid-gap in Ge", "methods_and_checks": ["Plane-wave PAW DFT, with waves that fade out about a cutoff of 510 eV and end at 561, the one k-point (¼, ¼, ¼) and 0.01 eV of Gaussian smearing. The meta-GGA r²SCAN and the screened hybrid HSE06 each relaxed all the atoms, at a fixed lattice. The learned potential PET-MAD proposed the forms. Each defect is in its lowest held charge, and a group such as OH is whole unless a note says otherwise. A layer's band edges are calculated apart, in the same functional on a k-mesh, and lined up by the potential at its inner atoms. They are the bulk material's, and lack a thin layer's confinement, though a monolayer's are those of the lone sheet. A crystal's have r²SCAN's shift from spin–orbit coupling, which nothing else has, and a glass's lie in the tails of its bands. Against 10 measured activation energies of H₂'s reaction with dangling bonds and of the H's loss, with zero-point terms, HSE06 was 0.35 eV off on average (16% of their size). That missed our marks, but beat predicting no change between like cases. The others' mean misses were: HISS 0.36 eV (17%), r²SCAN 0.39 eV (18%). At the Si and Ge of a channel, its barriers counted from H₂ in the gas were on average 0.33 eV too low (21%), and its energies to free an H atom 0.48 eV too high (18%). Some of the measured barriers count from H₂ dissolved in the oxide, which could move that first error by 0.1 eV (6%) either way. Those are all in Si, SiGe, SiC or SiO₂, and no other material's, passivant's or step's energy was checked. r²SCAN's anharmonic X–H stretches were on average 2.6% from 12 measured ones, some of them on free surfaces. That failed our check, as it did no better between like cases than predicting no change. Against 10 measured levels of dangling bonds at Si and SiC under SiO₂, HSE06 was 0.58 eV off on average (28% of the gap). That failed our check, as it did no better between like cases than predicting no change. On Si its +1/0 levels were on average 0.31 eV too low (28%), and its 0/−1 levels 0.13 eV too high (12%). On SiC those of a C adatom over a second-layer C, which may not be the measured centre, were 2.01 eV too high (62%). Against 46 measured levels of main-group defects in bulk crystals, placed in the middle of such stacks' channels, HSE06 gave a value for 43, and was 0.13 eV off on average (7% of the gap). That missed our marks, but beat predicting no change between like cases. Against 24 measured levels of transition metals placed likewise, HSE06 was 0.18 eV off on average (13% of the gap). That passed our check. Against 9 measured levels in insulators, which are less surely assigned, HSE06 gave a value for 7, and was 0.54 eV off on average (8% of the insulator's calculated gap), mostly too low. That missed our marks, but beat predicting no change between like cases. Against 36 measured valence offsets at insulators, HSE06 was 0.73 eV off on average (36% of their size), mostly too low. That missed our marks, but beat predicting no change between like cases. HSE06's isotropic hyperfine couplings were a median of 22% from 9 measured ones. That missed our marks, but beat predicting no change between like cases. For Al₂O₃ on Ge(001), the HSE06 barrier for holes from Ge into amorphous Al₂O₃, as a mean over its interfaces, is 0.90 eV (28%) under one laboratory's measurement. "], "members": [{"member": "a dangling bond on Ge, backed by three Ge, at H116, 0.5 Å into the Ge from interface 2, the lower (001) face of Ge under Al₂O₃", "note": "At mid-gap HSE06 has the charge −1 when bare, and 0 with the passivant. The stack was built round an H atom at this site, so a larger passivant may have less room than one that was there as the insulator grew.", "HSE06": 1.53, "HISS": 1.8, "r²SCAN": 1.68}, {"member": "a dangling bond on Ge, backed by two Ge and one O, at H102, 0.8 Å into the Ge from interface 1, the upper (001) face of Ge under Al₂O₃", "note": "At mid-gap HSE06 has the charge −1 when bare, and 0 with the passivant. The stack was built round an H atom at this site, so a larger passivant may have less room than one that was there as the insulator grew.", "HSE06": 2.18, "HISS": 2.32, "r²SCAN": 2.34}], "agreement": {"margin": 0.05, "all methods": {"on_each_member's_sign": {"agree": 2, "disagree": 0}, "on_each_pair's_order": {"agree": 1, "disagree": 0}}, "HISS against HSE06": {"on_each_member's_sign": {"agree": 2, "disagree": 0}, "on_each_pair's_order": {"agree": 1, "disagree": 0}, "mean_difference": 0.205, "mean_absolute_difference_as_percent_of_the_mean_size": 11.1, "mean_absolute_difference_in_changes_between_members_as_percent_of_their_mean_size": 20.0}, "r²SCAN against HSE06": {"on_each_member's_sign": {"agree": 2, "disagree": 0}, "on_each_pair's_order": {"agree": 1, "disagree": 0}, "mean_difference": 0.155, "mean_absolute_difference_as_percent_of_the_mean_size": 8.4, "mean_absolute_difference_in_changes_between_members_as_percent_of_their_mean_size": 1.5}}}, {"quantity": "the energy that passivation takes up, in eV, with atoms exchanged with their elements and the Fermi level at mid-gap in Ge", "methods_and_checks": ["Plane-wave PAW DFT, with waves that fade out about a cutoff of 510 eV and end at 561, the one k-point (¼, ¼, ¼) and 0.01 eV of Gaussian smearing. The meta-GGA r²SCAN and the screened hybrid HSE06 each relaxed all the atoms, at a fixed lattice. The learned potential PET-MAD proposed the forms. Each defect is in its lowest held charge, and a group such as OH is whole unless a note says otherwise. A layer's band edges are calculated apart, in the same functional on a k-mesh, and lined up by the potential at its inner atoms. They are the bulk material's, and lack a thin layer's confinement, though a monolayer's are those of the lone sheet. A crystal's have r²SCAN's shift from spin–orbit coupling, which nothing else has, and a glass's lie in the tails of its bands. Against 10 measured activation energies of H₂'s reaction with dangling bonds and of the H's loss, with zero-point terms, HSE06 was 0.35 eV off on average (16% of their size). That missed our marks, but beat predicting no change between like cases. The others' mean misses were: HISS 0.36 eV (17%), r²SCAN 0.39 eV (18%). At the Si and Ge of a channel, its barriers counted from H₂ in the gas were on average 0.33 eV too low (21%), and its energies to free an H atom 0.48 eV too high (18%). Some of the measured barriers count from H₂ dissolved in the oxide, which could move that first error by 0.1 eV (6%) either way. Those are all in Si, SiGe, SiC or SiO₂, and no other material's, passivant's or step's energy was checked. r²SCAN's anharmonic X–H stretches were on average 2.6% from 12 measured ones, some of them on free surfaces. That failed our check, as it did no better between like cases than predicting no change. Against 10 measured levels of dangling bonds at Si and SiC under SiO₂, HSE06 was 0.58 eV off on average (28% of the gap). That failed our check, as it did no better between like cases than predicting no change. On Si its +1/0 levels were on average 0.31 eV too low (28%), and its 0/−1 levels 0.13 eV too high (12%). On SiC those of a C adatom over a second-layer C, which may not be the measured centre, were 2.01 eV too high (62%). Against 46 measured levels of main-group defects in bulk crystals, placed in the middle of such stacks' channels, HSE06 gave a value for 43, and was 0.13 eV off on average (7% of the gap). That missed our marks, but beat predicting no change between like cases. Against 24 measured levels of transition metals placed likewise, HSE06 was 0.18 eV off on average (13% of the gap). That passed our check. Against 9 measured levels in insulators, which are less surely assigned, HSE06 gave a value for 7, and was 0.54 eV off on average (8% of the insulator's calculated gap), mostly too low. That missed our marks, but beat predicting no change between like cases. Against 36 measured valence offsets at insulators, HSE06 was 0.73 eV off on average (36% of their size), mostly too low. That missed our marks, but beat predicting no change between like cases. HSE06's isotropic hyperfine couplings were a median of 22% from 9 measured ones. That missed our marks, but beat predicting no change between like cases. For Al₂O₃ on Ge(001), the HSE06 barrier for holes from Ge into amorphous Al₂O₃, as a mean over its interfaces, is 0.90 eV (28%) under one laboratory's measurement. "], "members": [{"member": "a dangling bond on Ge, backed by three Ge, at H116, 0.5 Å into the Ge from interface 2, the lower (001) face of Ge under Al₂O₃", "note": "At mid-gap HSE06 has the charge −1 when bare, and 0 with the passivant. The stack was built round an H atom at this site, so a larger passivant may have less room than one that was there as the insulator grew.", "HSE06": -0.19, "HISS": -0.57, "r²SCAN": -0.24}, {"member": "a dangling bond on Ge, backed by two Ge and one O, at H102, 0.8 Å into the Ge from interface 1, the upper (001) face of Ge under Al₂O₃", "note": "At mid-gap HSE06 has the charge −1 when bare, and 0 with the passivant. The stack was built round an H atom at this site, so a larger passivant may have less room than one that was there as the insulator grew.", "HSE06": -0.84, "HISS": -1.08, "r²SCAN": -0.9}], "agreement": {"margin": 0.05, "all methods": {"on_each_member's_sign": {"agree": 2, "disagree": 0}, "on_each_pair's_order": {"agree": 1, "disagree": 0}}, "HISS against HSE06": {"on_each_member's_sign": {"agree": 2, "disagree": 0}, "on_each_pair's_order": {"agree": 1, "disagree": 0}, "mean_difference": -0.31, "mean_absolute_difference_as_percent_of_the_mean_size": 60.2, "mean_absolute_difference_in_changes_between_members_as_percent_of_their_mean_size": 21.5}, "r²SCAN against HSE06": {"on_each_member's_sign": {"agree": 2, "disagree": 0}, "on_each_pair's_order": {"agree": 1, "disagree": 0}, "mean_difference": -0.055, "mean_absolute_difference_as_percent_of_the_mean_size": 10.7, "mean_absolute_difference_in_changes_between_members_as_percent_of_their_mean_size": 1.5}}}]}